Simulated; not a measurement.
{"formula": "TiPtZn", "space_group": "P-3m1", "property": "optical response and colour of a metal", "method": {"name": "r²SCAN", "program": "dft", "known_error": "In our tests on 21 metals, its reflectance near 633 nm missed the measured one by 4 percentage points in the median, but by 19 to 28 in copper, TiN and AuAl₂, and in an earlier test by 38 in VN."}, "notes": ["The spectrum is that of independent particles, without local fields or spin–orbit coupling. The free electrons' damping isn't calculated, but taken as 0.1 eV. The transitions between bands are smeared by 0.1 eV, and their lifetimes, which would smooth peaks and dips, are left out.", "A reflectance is a flat surface's at normal incidence, and the colour is that of its mirror reflection in daylight. They and ε are means over polarisations. The film is free-standing and has that mean ε, and the sunlight is AM1.5G. The sphere is far smaller than the wavelength, and a value for a range is a mean over photon energy.", "The lowest plasmon is taken as the first energy at which ε₁ rises through zero with an ε₂ under 2, or under 5 if that zero is sharp. The strongest peak of energy loss can lie far higher. Over 8 eV ε₁ often grazes zero, so the plasmon can be many eV wide, and another zero could have counted. Its energy hasn't been tested against measurement."], "structure": {"cell": {"a": 4.42, "c": 5.405}, "sites": [["Ti", "2d", "1/3", "2/3", 0.21], ["Pt", "2d", "1/3", "2/3", 0.7345], ["Zn", "1a", 0, 0, 0], ["Zn", "1b", 0, 0, 0.5]], "relaxed_in": "r²SCAN", "starting_structure": "a calculated one from the Open Quantum Materials Database"}, "values": {"unscreened_plasma_energy_of_free_electrons_eV": 3.03, "least_unscreened_plasma_energy_over_polarisations_eV": 2.48, "polarisation_of_plasmon_and_onset": "across c", "lowest_plasmon_eV": 14.65, "interband_onset_eV": null, "reflectance_percent": {"450 nm": 52, "550 nm": 57, "633 nm": 56, "650 nm": 56}, "permittivity_at_633_nm": {"ε1": -0.12, "ε2": 24}, "interband_ε2": {"0.5 eV": 64, "0.75 eV": 72, "1 eV": 49, "1.25 eV": 33, "1.5 eV": 32, "2 eV": 24, "3 eV": 9.4, "5 eV": 12}, "plasmonic_quality_−ε1/ε2_at_633_nm": 0.01, "colour_CIELAB": {"L*": 80, "a*": -2, "b*": 5, "C*": 5}, "sunlight_absorbed_by_an_opaque_piece_percent": 41, "daylight_through_a_10_nm_film_percent": 21, "width_of_hyperbolic_range_eV": 0.0, "absorption_of_a_small_sphere_in_water_um2_per_um3": {"400 to 700 nm": 17, "700 to 1350 nm": 4.4}, "mean_interband_ε2_from_800_to_2500_nm": 50}, "ground_state": {"method": "r²SCAN", "program": "dft", "energy_above_hull_meV_per_atom": 10, "magnetic_order": "none"}, "notes_on_the_results": {"notes": ["The free electrons' plasma energy is 3.03 eV (3.3 across c and 2.5 along c). The plasmon is given for light polarised across c, where the crystal conducts best. That polarisation's ε₁ first rises through zero at 0.34 eV, but with an ε₂ of 90 that is too damped to count as a plasmon. The lowest zero that is sharp, or has little loss, is the plasmon at 14.65 eV.", "Up to 8 eV, the mean ε₂ of the transitions between bands has local peaks of 71 at 0.7 eV and 15 at 5.7 eV. For light polarised across c, the ε₂ of the transitions between bands is already over 1 at 0.3 eV, the lowest energy that is looked at, so no onset is given. A clear window, in which it stays under 1 just above the plasmon, is looked for only where the plasmon lies under 5 eV.", "At 633 nm, by axis, ε is 1.3 + 20i across c and −3.0 + 30i along c. Depending on the polarisation, it reflects 53% across c and 62% along c, a contrast of 9 points.", "Between 0.5 and 5 eV, a small sphere of it in water absorbs with its most prominent peak at 3.12 eV, where its cross-section for each volume is 33 μm² per μm³ and ε is −1.9 + 7.5i for the polarisation that absorbs most. The sphere's plasmon needs ε₁ near −3.5 and a small ε₂.", "From 0.80 eV to 1.65 eV, ε₁ is negative for one polarisation and positive for another, and that is the widest of several such stretches. But to count as hyperbolic it has to be larger in size than ε₂ in both, and no such range is 0.05 eV wide. Within that stretch it comes nearest at 1.27 eV, where ε is −11 + 32i across c and 12 + 32i along c.", "The remaining notes are on the crystal's structure and ground state.", "The crystal lies 10 meV per atom above another structure of this formula, one built by analogy with a form of TiNiZn, in space group Cmcm."]}, "run_times": {"this_property": ["r²SCAN single point with independent-particle optics (6 atoms, 800 k-points, 92 bands, k·p interpolation between the k-points): 56 s on 4 vCPUs (AMD EPYC)."]}}